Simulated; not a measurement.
{"formula": "C10H24ClGaN2O2", "space_group": "P-1", "property": "band gap", "method": {"name": "HSE06, without phonons or spin–orbit coupling, but for the values that name the coupling", "program": "dft", "known_error": "In our tests on crystals of molecules or rare-gas atoms, HSE06's gap was 2 to 4.6 eV narrower than our G₀W₀'s and 3.8 narrower than one measured band gap, though 0.3 above one edge of absorption."}, "notes": ["Coordinates of k are in the reciprocal axes of the conventional cell."], "structure": {"cell": {"a": 7.64, "b": 7.854, "c": 11.77, "alpha": 99.13, "beta": 92.01, "gamma": 103.05}, "sites": [["N", "2i", 0.2151, 0.2237, 0.217], ["N", "2i", 0.2627, 0.1384, 0.7131], ["H", "2i", -0.0144, 0.7867, 0.9931], ["H", "2i", 0.0554, 0.4039, 0.2568], ["H", "2i", 0.1188, 0.5209, 0.9404], ["H", "2i", 0.1275, 0.621, 0.4513], ["H", "2i", 0.1461, 0.2033, 0.564], ["H", "2i", 0.181, 0.9475, 0.4848], ["H", "2i", 0.1998, 0.4531, 0.1455], ["H", "2i", 0.1895, 0.3717, 0.6878], ["H", "2i", 0.2305, 0.0876, 0.0482], ["H", "2i", 0.2416, 0.6297, 0.5868], ["H", "2i", 0.2461, 0.6343, 0.8401], ["H", "2i", 0.2601, 0.3625, 0.3869], ["H", "2i", 0.283, 0.7214, 0.9902], ["H", "2i", 0.3219, 0.3297, 0.8636], ["H", "2i", 0.3606, 0.7198, 0.4743], ["H", "2i", 0.3714, 0.3239, 0.6073], ["H", "2i", 0.3608, 0.9132, 0.713], ["H", "2i", 0.3977, 0.0753, 0.1526], ["H", "2i", 0.3947, 0.2079, 0.3512], ["H", "2i", 0.4116, 0.2762, 0.0977], ["H", "2i", 0.3973, 0.1335, 0.8703], ["H", "2i", 0.4454, 0.4129, 0.2989], ["H", "2i", 0.4581, 0.0457, 0.6112], ["H", "2i", 0.515, 0.2936, 0.7906], ["Ga", "2i", 0.0089, 0.9777, 0.7501], ["C", "2i", 0.0412, 0.7596, 0.9088], ["C", "2i", 0.1118, 0.3456, 0.1801], ["C", "2i", 0.1873, 0.8781, 0.5586], ["C", "2i", 0.1808, 0.6519, 0.921], ["C", "2i", 0.2328, 0.7016, 0.5152], ["C", "2i", 0.2408, 0.2666, 0.6382], ["C", "2i", 0.3195, 0.1617, 0.1228], ["C", "2i", 0.3364, 0.308, 0.3199], ["C", "2i", 0.3323, 0.993, 0.6495], ["C", "2i", 0.3825, 0.2297, 0.8157], ["O", "2i", 0.0187, 0.8481, 0.6059], ["O", "2i", 0.1229, 0.9218, 0.8754], ["Cl", "2i", 0.138, 0.8065, 0.2322]], "relaxed_in": "r²SCAN+rVV10", "starting_structure": "a measured one from the Crystallography Open Database"}, "values": {"band_gap_eV": 6.34, "gap_type": "indirect", "valence_top_at": "zone-boundary point k = (0.5, −0.5, 0)", "conduction_bottom_at": "Γ", "least_direct_gap_eV": 6.37, "least_direct_gap_at": "Γ", "band_gap_with_spin_orbit_eV": 6.34}, "ground_state": {"method": "r²SCAN+rVV10", "program": "dft", "energy_above_hull_meV_per_atom": 130, "band_gap_eV": 5.19, "magnetic_order": "none"}, "notes_on_the_results": {"notes": ["Spin–orbit coupling doesn't change the gap in r²SCAN on this structure, and so is taken not to change HSE06's.", "The remaining notes are on the crystal's structure and ground state.", "Its volume ends 6% smaller than in the measured structure from which it began. The calculation leaves out thermal and zero-point expansion."]}, "run_times": {"this_property": ["HSE06 single point with band energies (80 atoms, 8 k-points, bands at 6 k-points): 26 s on 32 vCPUs (AMD EPYC).", "r²SCAN single point, 2 runs (80 atoms): 8 s (18 k-points) and 25 s (64 k-points) on 16 vCPUs (AMD EPYC).", "r²SCAN single point with band energies, 2 runs (80 atoms, 18 k-points): 29 s (bands at 94 k-points) and 37 s (bands at 52 k-points) on 16 vCPUs.", "r²SCAN+SOC single point with band energies (80 atoms, 18 k-points, with a search for the band edges over many further k-points): 34 s on 16 vCPUs (AMD EPYC).", "Together these used 49 vCPU-minutes.", "Of these, the runs added for a study of the band edges with spin–orbit coupling (methods run: r²SCAN, r²SCAN+SOC) used 35 vCPU-minutes.", "A calculation may also rest on runs that weren't added for it."]}}